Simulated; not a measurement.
{"formula": "Ni21Sn2B6", "space_group": "Fm-3m", "property": "Mössbauer parameters", "of": {"nucleus": "119Sn"}, "method": {"name": "r²SCAN", "program": "dft", "known_error": "In our tests its isomer shifts missed 27 measured ones by 0.12 mm/s on average, and its splittings were typically a quarter off, and too large for tin(II)."}, "notes": ["The parameters are for atoms at rest. Velocities are for the γ ray of 23.87 keV.", "The hyperfine field rests on the calculated magnetic order, leaves out its orbital and dipolar parts, and isn't given as a value. At Sb in Pd₂MnSb it was 15% too large (Phys. Rev. C 13, OSTI 7362589).", "The isomer shift is against CaSnO₃ or SnO₂, from the density at the nucleus by a straight line that is fitted to the measured shifts of 27 sites. How well it ranks similar crystals hasn't been tested.", "The values leave out spin–orbit coupling.", "The remaining notes are on the crystal's structure and ground state.", "r²SCAN can give a metal moments that are too large, or that the real one lacks, and can choose the wrong order."], "values": {"sites": {"Sn": {"isomer_shift_mm_per_s": 1.26, "quadrupole_splitting_mm_per_s": 0, "contact_hyperfine_field_T": null}}}, "structure": {"cell": {"a": 10.486}, "sites": [["Ni", "4a", 0, 0, 0], ["Ni", "32f", 0.3853, 0.3853, 0.3853], ["Ni", "48h", 0, 0.1681, 0.1681], ["Sn", "8c", 0.25, 0.25, 0.25], ["B", "24e", 0.2724, 0, 0]], "relaxed_in": "r²SCAN", "starting_structure": "a calculated one from the Materials Project"}, "ground_state": {"method": "r²SCAN", "program": "dft", "energy_above_hull_meV_per_atom": 0, "magnetic_order": "ferromagnetic"}, "notes_on_the_results": {"notes": ["At Sn the calculation gives a contact hyperfine field of +5.8 T, counted as positive along the crystal's net spin moment.", "By Löwdin's projections, Sn's valence shell holds 1.40 s and 3.09 p electrons. These counts move charge from anions to cations, so they compare only between sites with like neighbours, and to about 0.03 electron. In a few test crystals an s electron was worth about +3.6 mm/s of shift, and a p electron −0.4."]}, "run_times": {"this_property": ["r²SCAN single point with electric field gradients, 2 runs (29 atoms, spin-polarised): 50 s (7×7×7 k-mesh) and 57 s (6×6×6 k-mesh) on 16 vCPUs (AMD EPYC).", "r²SCAN single point (29 atoms, 8×8×8 k-mesh, spin-polarised): 92 s on 16 vCPUs (AMD EPYC).", "Together these used 53 vCPU-minutes."]}}